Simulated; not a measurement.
{"formula": "AlRhF6", "space_group": "R-3", "property": "Seebeck coefficient against doping and temperature", "of": {"carriers": "holes"}, "method": {"name": "Boltzmann equation at a constant relaxation time, on HSE06's bands with spin–orbit coupling, as our own script fitted them to its levels and r²SCAN's", "program": "The DFT code and BoltzTraP2 26.3.1", "known_error": "In our only tests with gaps over 1 eV in r²SCAN, on three oxides and TiCoSb, whose gaps reach 2.2 eV, it fell short of all 14 measured coefficients, typically by a third."}, "notes": ["BoltzTraP2 interpolated the bands from 98 k-points that symmetry leaves distinct, and misses further points near the edges by about 1 meV.", "Each mass is that of one parabolic band with as many holes and the same conductivity or Seebeck coefficient.", "The values without an axis are for grains of all orientations side by side.", "While one sign of carrier conducts, the coefficient depends on how the relaxation time changes with energy, and not on its length. The second set of values has scattering in proportion to the density of states, which in doped crystals missed measurements by more, nearly always falling short, and sometimes had the wrong sign.", "Doping only moves the Fermi level in the static crystal's bands, which is crude at 10²¹ per cm³. Phonon drag and polarons are left out, and whether the crystal can be so doped or so heated isn't calculated.", "The remaining notes are on the crystal's structure and ground state.", "In our tests on compounds of Rh, Ir, Pd, Pt or Au with oxygen or a halogen, the gap in r²SCAN was typically 30 to 50% narrower than HSE06's, which may itself be too wide."], "caution": "Some of these results are doubtful; see the notes after them.", "values": {"net_doping_per_cm3": [1e+18, 1e+19, 1e+20, 1e+21], "seebeck_coefficient_microvolt_per_K": {"300 K": [846, 648, 449, 249], "600 K": [866, 668, 469, 268], "900 K": [886, 687, 489, 289]}, "seebeck_coefficient_with_scattering_by_density_of_states_microvolt_per_K": {"300 K": [839, 640, 442, 244], "600 K": [871, 672, 474, 274], "900 K": [893, 694, 496, 296]}, "seebeck_coefficient_by_axis_microvolt_per_K": {"a": {"300 K": [837, 638, 440, 239], "600 K": [861, 662, 464, 263], "900 K": [887, 688, 490, 290]}, "c": {"300 K": [853, 654, 456, 255], "600 K": [870, 671, 472, 272], "900 K": [885, 686, 488, 288]}}, "conductivity_over_relaxation_time_1e18_per_ohm_m_s": {"300 K": [0.0015, 0.015, 0.15, 1.4], "600 K": [0.0009, 0.009, 0.09, 0.87], "900 K": [0.00064, 0.0064, 0.064, 0.62]}, "conductivity_over_relaxation_time_by_axis_1e18_per_ohm_m_s": {"a": {"300 K": [0.00094, 0.0094, 0.093, 0.89], "600 K": [0.00053, 0.0053, 0.053, 0.51], "900 K": [0.00038, 0.0038, 0.037, 0.36]}, "c": {"300 K": [0.0026, 0.026, 0.26, 2.5], "600 K": [0.0016, 0.016, 0.16, 1.6], "900 K": [0.0012, 0.012, 0.12, 1.1]}}, "fermi_level_below_the_valence_band_top_eV": {"300 K": [-0.21, -0.15, -0.09, -0.03], "600 K": [-0.46, -0.34, -0.23, -0.1], "900 K": [-0.72, -0.54, -0.36, -0.18]}, "conductivity_mass_in_electron_masses": {"300 K": [19, 19, 19, 20], "600 K": [31, 31, 31, 32], "900 K": [44, 44, 44, 46]}, "seebeck_mass_in_electron_masses": {"300 K": [15, 15, 15, 14], "600 K": [9.0, 9.0, 8.9, 8.5], "900 K": [6.9, 6.9, 6.9, 6.7]}, "highest_power_factor_over_relaxation_time_1e10_W_per_m_K2_s": {"300 K": 8.8, "600 K": 6.2, "900 K": 5.2}, "doping_at_that_power_factor_per_cm3": {"300 K": 1e+21, "600 K": 1e+21, "900 K": 1e+21}, "seebeck_coefficient_at_that_power_factor_microvolt_per_K": {"300 K": 249, "600 K": 268, "900 K": 289}, "gap_of_these_bands_eV": 4.36}, "structure": {"cell": {"a": 4.847, "c": 13.091}, "sites": [["Al", "3a", 0, 0, 0], ["Rh", "3b", 0, 0, 0.5], ["F", "18f", 0.0182, 0.3725, 0.7459]], "relaxed_in": "r²SCAN", "starting_structure": "a calculated one from the Alexandria database"}, "ground_state": {"method": "r²SCAN", "program": "dft", "energy_above_hull_meV_per_atom": 40, "magnetic_order": "none"}, "notes_on_the_results": {"notes": ["The holes are so heavy that they may hop rather than move in bands, which the calculation assumes.", "The bands are r²SCAN's, corrected by a fit to HSE06's own levels at 62 k-points. Near the edges the fit misses a point that is left out of it by about 1 meV, on average.", "The bands have a gap of 4.36 eV, against a gap of 2.46 eV in r²SCAN with spin–orbit coupling.", "Within 0.3 eV of their top, the valence bands have maxima at the zone-boundary point k = (0, 0.5, 1) (3 valleys) and at a point near k = (0.28, 0.07, 1.36) (6 valleys, 0.24 eV lower). Here k is in the reciprocal axes of the conventional cell. Valleys with a barrier of under 15 meV between them count as one.", "The highest power factor is sought among the dopings of 10¹⁷ to 10²¹ per cm³ that give the coefficient the carriers' own sign, and leave the Fermi level within 0.5 eV of the gap. At 300, 600 and 900 K it is still rising at one of those limits."]}, "run_times": {"this_property": ["r²SCAN+SOC single point with band energies, 3 runs (8 atoms, 100 k-points): from 4 s to 6 s (both of those: bands at 28 k-points) on 16 vCPUs (AMD EPYC), summing to 16 s.", "r²SCAN+SOC single point with band energies (8 atoms, 100 k-points, bands at 14 k-points): 10 s on 4 vCPUs (Intel Xeon).", "Gaussian-process model of a hybrid's correction to the bands, 3 runs: 1 to 2 s each on 4 vCPUs (AMD EPYC), summing to 4 s.", "HSE06+SOC single point with band energies, 2 runs (8 atoms, 4×4×4 k-mesh, light settings): 42 s (bands at 20 k-points) and 46 s (bands at 28 k-points) on 16 vCPUs (AMD EPYC).", "BoltzTraP2, band interpolation and Boltzmann transport (8 atoms, 5 bands, 98 irreducible k-points): 7 s on 4 vCPUs (AMD EPYC).", "BoltzTraP2, band interpolation and search for valleys (8 atoms, 5 bands, 98 irreducible k-points): 3 s on 4 vCPUs (AMD EPYC).", "Together these used 29 vCPU-minutes."]}}